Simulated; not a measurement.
{"formula": "HfTaW4", "space_group": "F-43m", "property": "Bader charges", "method": {"name": "r²SCAN, with Bader's analysis of the density", "program": "our DFT code", "known_error": "In our tests on over 100 crystals, our DFT code's and VASP's mean charges of an element differed by 0.01 e in the median, and by about 0.3 e at most, in perchlorates, where our DFT code's match a calculation with all the electrons."}, "notes": ["A Bader charge is not an oxidation state: in a salt it's usually smaller, and in an alloy it also counts how the atoms share the space.", "Our own script averages the atoms' charges, and gives any maximum of the density on a bond between two like atoms of a non-metal or metalloid to those atoms.", "Electrons between the atoms, as in an electride, count as an atom's unless the density has a maximum there.", "The values leave out spin–orbit coupling."], "structure": {"cell": {"a": 7.517}, "sites": [["Hf", "4a", 0, 0, 0], ["Ta", "4c", 0.25, 0.25, 0.25], ["W", "16e", 0.6249, 0.6249, 0.6249]], "relaxed_in": "r²SCAN", "starting_structure": "a calculated one from the Alexandria database"}, "values": {"mean_charges_e": {"Hf": 1.6, "Ta": 0.96, "W": -0.64}, "mean_basin_volumes_Å3": {"Hf": 13.7, "Ta": 16.5, "W": 19.0}}, "ground_state": {"method": "r²SCAN", "program": "our DFT code", "energy_above_hull_meV_per_atom": 71, "magnetic_order": "none"}, "run_times": {"this_property": ["Our DFT code, r²SCAN single point with Bader charges (6 atoms, 1,024 k-points): 18 s on 4 vCPUs (AMD EPYC)."]}}